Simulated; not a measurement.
{"material": "amorphous SiO₂/largely crystalline HfO₂ with an oxide layer of 75% B and 25% Pm", "family": "dipole layers between amorphous silica and largely crystalline hafnia", "design": {"dopant": "B", "codopant": "Pm", "share": 25}, "added_cations_1e14_per_cm2": {"B": 5.44, "Pm": 1.81}, "method": "Learned potentials made this structure. NEP89 quenched the two films, and PET-MAD relaxed them, and then, with every mass set to 25 u, melted the middle of the stack at 5000 K, held it at 3200 K for 4.5 ps, cooled it to 1400 K in 9 ps and then to 100 K, and relaxed it. r²SCAN in our DFT code at 500 eV (PAW, Γ point, dipole correction) then relaxed it for up to 12 steps, towards 0.12 eV/Å. Atoms tagged 0 stayed where the potentials put them, and those tagged 2 moved as one body. The undoped stacks' and crystalline oxides' values were calculated beforehand in our DFT code, with the same PAW files. A threshold shift is the vacuum step of a blank, which is the same stack with a layer of HfO₂, less this stack's. The learned potential is poor for open 4f shells, so it melted La in place of Pm, and only the DFT relaxation tells the two apart. There Pm is trivalent, with its 4f electrons held in the core, so their levels are left out of the gap.", "check_against_measurements": "This method missed its check: for six elements, differences between mean shifts were 0.32 V off, where 0.25 was allowed and predicting no change gives 0.44. That supports a large change's direction, and not its size. The other quantities are unchecked. No measured shift was compared for B. No measured shift was compared for Pm.", "limits": "There is no silicon channel, gate metal or fixed charge, and the layer was put at the interface by hand. The potentials have no explicit long-range electrostatics. PET-MAD's energies favour large dipoles more than r²SCAN's do, so it probably exaggerates differences between layers. The slab's free faces can set its gap. The melt's height is fixed by an assumed volume for each oxide, which the added thickness mostly repeats.", "note": "This is one small glass. Its step scatters from glass to glass by 0.6 to 1.2 V, depending on the layer, so only the mean of many is a prediction. A state's shares are as our DFT code divides it among the atoms, and another division would give other shares.", "caution": "Some of these results are doubtful; see the notes after them.", "zero_of_the_shifts": "The blank only adds HfO₂ to HfO₂, which should shift nothing, yet its vacuum step lies 0.26 ± 0.05 V from that of the stack with no layer, for an unknown cause. So the zero of these shifts is unsure by about that much, and those from the blank were mostly more negative than the measured ones.", "threshold_shift_of_all_cells_V": {"mean": -0.311, "standard_error": 0.077, "cells": 128, "mean_from_the_stack_with_no_layer": -0.047}, "r2SCAN": {"vacuum_step_hafnia_less_silica_eV": -0.602, "slab_gap_eV": 4.05, "highest_filled_state_shares": {"O": 0.93, "Si": 0.0, "Hf": 0.06, "B": 0.0, "Pm": 0.01}, "lowest_empty_state_shares": {"O": 0.42, "Si": 0.0, "Hf": 0.57, "B": 0.0, "Pm": 0.0}, "threshold_shift_V": -0.816, "largest_force_left_eV_per_angstrom": 0.092, "dopants": {"B": {"effective_coordination_number": 2.95, "oxygen_bond_angstrom": 1.367, "share_of_its_oxygens_on_Si": 0.53, "share_of_its_oxygens_on_Hf": 0.47}, "Pm": {"effective_coordination_number": 5.53, "oxygen_bond_angstrom": 2.377, "share_of_its_oxygens_on_Si": 0.27, "share_of_its_oxygens_on_Hf": 0.82}}, "Si_O_Si_bridges": 42, "oxygens_on_one_Si": 12, "O_O_bonds": 0}, "structure_from_the_learned_potentials": {"cell_angstrom": [10.5, 10.5, 29.0], "elements": "O O O O O O Si O O O O O Si Si O O Si O O Si O O Si Si O O O Si O Si Si O O O O O Si O O O Si O O Si Si Si O Si Si Si Si Si O O Si Si O O O O O Si O O Si O O O O O O O Hf O Hf Hf O Hf Hf Hf O Hf O O O O O O O Hf Hf O Hf Hf O O O O Hf O O O Hf O O O O Hf O O O O O Hf O O O Hf Hf Hf O Hf O O O Hf Hf O O O O O O O O O O Hf Hf O O O Hf O O O O B O B Pm O B O O B O O O B Pm O O B", "tags": "11011101000011110100001111110101011001101010001011111001111110011000000121112121222212212121211121221121211211122111211112222122112212222121112211111111111111111111", "positions_angstrom": [[9.561, 1.729, 12.628], [5.898, 2.751, 15.659], [5.738, 10.232, 6.361], [10.41, 6.184, 11.649], [3.363, 4.808, 13.333], [4.337, 1.19, 10.84], [6.43, 6.566, 7.589], [0.266, 1.23, 14.954], [1.25, 0.537, 7.474], [0.655, 1.933, 5.353], [3.642, 8.702, 6.799], [6.142, 5.999, 9.111], [4.613, 2.347, 14.737], [5.134, 6.858, 10.075], [10.053, 1.329, 9.171], [6.891, 1.54, 11.56], [0.728, 7.141, 7.99], [2.273, 1.97, 9.454], [9.621, 7.134, 5.443], [8.644, 1.46, 8.328], [10.139, 5.967, 7.747], [3.02, 0.403, 5.681], [4.359, 5.983, 12.999], [10.327, 0.645, 13.566], [7.653, 9.306, 12.043], [5.796, 3.493, 10.804], [0.226, 8.871, 11.419], [9.363, 3.302, 12.746], [0.461, 9.756, 5.248], [7.566, 7.953, 11.19], [0.999, 1.764, 8.51], [4.511, 6.197, 11.403], [2.16, 6.698, 7.337], [0.926, 7.282, 9.564], [8.42, 3.758, 11.508], [4.944, 6.432, 6.874], [1.363, 0.512, 5.857], [7.763, 2.528, 9.185], [1.181, 0.279, 12.71], [7.773, 0.113, 8.102], [3.325, 0.738, 9.667], [8.379, 9.39, 5.931], [0.117, 7.037, 17.853], [7.14, 9.61, 6.988], [4.124, 10.233, 6.738], [3.674, 7.267, 7.51], [8.13, 5.838, 14.893], [10.28, 2.947, 6.338], [10.332, 7.485, 10.717], [7.713, 9.569, 13.62], [1.622, 9.635, 11.667], [7.332, 2.879, 10.687], [8.721, 3.642, 14.222], [0.056, 8.493, 7.394], [9.87, 8.713, 5.942], [5.355, 2.134, 11.657], [2.661, 8.611, 12.368], [8.804, 7.706, 10.18], [3.814, 7.286, 13.883], [0.881, 6.033, 13.837], [0.762, 3.612, 16.048], [9.252, 5.818, 6.391], [8.962, 2.128, 6.876], [6.097, 8.065, 10.557], [7.22, 6.556, 13.765], [9.746, 4.379, 5.747], [3.961, 7.389, 9.105], [6.796, 8.162, 7.652], [7.65, 5.815, 6.796], [4.055, 0.388, 8.232], [0.745, 3.134, 7.654], [2.382, 10.068, 10.297], [5.27, 6.66, 22.222], [0.351, 4.6, 18.716], [4.092, 10.241, 18.801], [1.822, 5.994, 18.347], [5.27, 2.776, 23.695], [7.18, 8.116, 19.679], [3.52, 4.072, 23.325], [5.004, 5.696, 18.404], [1.77, 2.777, 23.697], [7.021, 9.323, 23.323], [0.02, 0.294, 21.937], [7.02, 2.823, 21.741], [7.036, 1.934, 17.687], [5.273, 8.028, 23.693], [5.27, 10.469, 23.747], [3.223, 2.964, 15.235], [3.518, 2.822, 21.74], [2.026, 4.67, 14.843], [3.52, 9.323, 23.323], [8.784, 6.869, 20.102], [7.018, 4.072, 23.325], [10.314, 2.931, 19.642], [5.61, 6.776, 19.964], [0.152, 10.447, 17.791], [3.52, 0.295, 21.933], [8.49, 4.181, 19.508], [8.768, 6.659, 22.223], [0.024, 8.073, 21.736], [3.197, 9.518, 17.178], [8.727, 1.632, 19.949], [0.02, 9.32, 23.324], [1.673, 2.214, 19.979], [3.521, 5.545, 21.936], [2.409, 6.052, 16.161], [8.542, 9.543, 19.301], [1.77, 6.659, 22.221], [7.978, 9.861, 16.49], [5.345, 6.751, 16.547], [3.502, 7.129, 18.183], [8.771, 8.028, 23.694], [8.77, 10.469, 23.752], [6.891, 2.96, 19.572], [3.606, 1.546, 18.054], [5.279, 4.092, 19.902], [0.021, 2.82, 21.743], [8.775, 0.466, 17.909], [9.139, 5.826, 18.434], [3.61, 2.844, 19.6], [5.904, 9.121, 18.345], [5.271, 1.409, 22.222], [3.521, 8.072, 21.738], [1.77, 5.218, 23.748], [5.27, 5.219, 23.75], [6.743, 8.345, 16.592], [1.77, 1.409, 22.225], [8.772, 2.778, 23.698], [0.279, 4.098, 12.707], [7.566, 7.006, 17.884], [8.766, 5.218, 23.751], [7.019, 5.545, 21.935], [3.271, 4.508, 18.468], [7.024, 8.073, 21.737], [1.77, 8.027, 23.692], [7.023, 0.297, 21.935], [1.771, 10.468, 23.75], [3.58, 7.795, 16.2], [0.019, 4.073, 23.327], [2.362, 8.829, 14.788], [4.379, 0.727, 14.982], [1.65, 6.74, 20.124], [8.772, 1.41, 22.226], [0.018, 5.545, 21.937], [6.485, 0.039, 14.087], [4.914, 2.478, 13.156], [7.71, 6.704, 12.248], [0.372, 5.506, 12.725], [9.23, 9.974, 13.889], [8.631, 4.61, 15.158], [0.534, 8.88, 19.536], [9.881, 2.419, 17.599], [10.117, 3.416, 16.692], [2.52, 9.906, 19.767], [5.182, 9.106, 15.479], [5.355, 10.288, 14.835], [6.257, 4.095, 17.627], [9.058, 4.393, 16.475], [5.232, 1.448, 20.043], [2.842, 8.285, 13.668], [1.911, 0.861, 16.362], [5.816, 5.796, 13.707], [7.333, 8.1, 14.391], [6.38, 2.92, 16.932]]}, "structure_after_r2SCAN": {"cell_angstrom": [10.5, 10.5, 29.0], "elements": "O O O O O O Si O O O O O Si Si O O Si O O Si O O Si Si O O O Si O Si Si O O O O O Si O O O Si O O Si Si Si O Si Si Si Si Si O O Si Si O O O O O Si O O Si O O O O O O O Hf O Hf Hf O Hf Hf Hf O Hf O O O O O O O Hf Hf O Hf Hf O O O O Hf O O O Hf O O O O Hf O O O O O Hf O O O Hf Hf Hf O Hf O O O Hf Hf O O O O O O O O O O Hf Hf O O O Hf O O O O B O B Pm O B O O B O O O B Pm O O B", "tags": "11011101000011110100001111110101011001101010001011111001111110011000000121112121222212212121211121221121211211122111211112222122112212222121112211111111111111111111", "positions_angstrom": [[9.693, 1.7, 12.657], [6.106, 2.776, 15.642], [5.738, 10.232, 6.361], [10.477, 6.194, 11.675], [3.601, 4.806, 13.376], [4.356, 1.242, 10.827], [6.43, 6.566, 7.589], [0.549, 1.216, 14.955], [1.25, 0.537, 7.474], [0.655, 1.933, 5.353], [3.642, 8.702, 6.799], [6.142, 5.999, 9.111], [4.8, 2.344, 14.77], [5.181, 6.913, 10.07], [10.054, 1.324, 9.163], [6.927, 1.506, 11.511], [0.728, 7.141, 7.99], [2.269, 1.954, 9.458], [9.621, 7.134, 5.443], [8.644, 1.46, 8.328], [10.139, 5.967, 7.747], [3.02, 0.403, 5.681], [4.551, 6.015, 13.03], [10.53, 0.656, 13.586], [7.77, 9.345, 12.054], [5.863, 3.51, 10.839], [0.359, 8.836, 11.473], [9.484, 3.271, 12.724], [0.461, 9.756, 5.248], [7.647, 8.009, 11.176], [0.999, 1.764, 8.51], [4.638, 6.259, 11.433], [2.16, 6.698, 7.337], [0.964, 7.279, 9.555], [8.499, 3.702, 11.509], [4.944, 6.432, 6.874], [1.363, 0.512, 5.857], [7.779, 2.548, 9.17], [1.339, 0.309, 12.66], [7.773, 0.113, 8.102], [3.348, 0.746, 9.669], [8.379, 9.39, 5.931], [0.366, 7.091, 17.867], [7.14, 9.61, 6.988], [4.124, 10.233, 6.738], [3.674, 7.267, 7.51], [8.385, 5.846, 14.814], [10.28, 2.947, 6.338], [10.407, 7.488, 10.74], [7.919, 9.59, 13.632], [1.751, 9.613, 11.677], [7.382, 2.868, 10.69], [8.882, 3.616, 14.211], [0.056, 8.493, 7.394], [9.87, 8.713, 5.942], [5.409, 2.136, 11.654], [2.824, 8.634, 12.385], [8.896, 7.761, 10.178], [4.006, 7.323, 13.897], [1.081, 5.943, 13.795], [0.948, 3.657, 16.014], [9.252, 5.818, 6.391], [8.962, 2.128, 6.876], [6.184, 8.116, 10.511], [7.413, 6.588, 13.76], [9.746, 4.379, 5.747], [3.961, 7.389, 9.105], [6.796, 8.162, 7.652], [7.65, 5.815, 6.796], [4.055, 0.388, 8.232], [0.745, 3.134, 7.654], [2.465, 10.032, 10.28], [5.535, 6.688, 22.2], [0.599, 4.623, 18.679], [4.269, 10.23, 18.855], [2.063, 6.021, 18.344], [5.534, 2.804, 23.673], [7.444, 8.148, 19.674], [3.784, 4.1, 23.303], [5.256, 5.712, 18.401], [2.035, 2.804, 23.676], [7.286, 9.351, 23.301], [0.285, 0.321, 21.915], [7.284, 2.85, 21.719], [7.303, 1.962, 17.643], [5.537, 8.056, 23.671], [5.534, 10.496, 23.725], [3.407, 2.935, 15.291], [3.782, 2.849, 21.718], [2.256, 4.672, 14.874], [3.785, 9.35, 23.301], [9.053, 6.901, 20.081], [7.282, 4.1, 23.303], [10.568, 2.966, 19.63], [5.886, 6.798, 19.944], [0.456, 10.47, 17.8], [3.785, 0.322, 21.912], [8.738, 4.209, 19.499], [9.032, 6.686, 22.201], [0.288, 8.1, 21.715], [3.437, 9.524, 17.194], [8.988, 1.654, 19.925], [0.285, 9.348, 23.302], [1.927, 2.266, 19.974], [3.786, 5.572, 21.914], [2.633, 6.076, 16.156], [8.844, 9.555, 19.306], [2.034, 6.686, 22.199], [8.242, 9.874, 16.52], [5.591, 6.777, 16.551], [3.758, 7.141, 18.182], [9.035, 8.055, 23.672], [9.034, 10.497, 23.73], [7.147, 2.976, 19.55], [3.774, 1.525, 18.064], [5.542, 4.109, 19.876], [0.285, 2.848, 21.721], [9.08, 0.482, 17.911], [9.382, 5.855, 18.425], [3.852, 2.861, 19.576], [6.138, 9.147, 18.37], [5.536, 1.437, 22.201], [3.786, 8.099, 21.716], [2.034, 5.246, 23.726], [5.534, 5.246, 23.728], [6.983, 8.388, 16.619], [2.034, 1.436, 22.203], [9.036, 2.805, 23.676], [0.386, 4.067, 12.602], [7.829, 7.039, 17.86], [9.031, 5.246, 23.729], [7.283, 5.572, 21.914], [3.512, 4.531, 18.47], [7.288, 8.1, 21.716], [2.034, 8.054, 23.67], [7.287, 0.324, 21.913], [2.035, 10.495, 23.729], [3.82, 7.812, 16.213], [0.284, 4.1, 23.305], [2.578, 8.884, 14.812], [4.592, 0.726, 15.039], [1.892, 6.79, 20.1], [9.036, 1.437, 22.204], [0.282, 5.572, 21.915], [6.712, 0.071, 14.134], [5.02, 2.44, 13.172], [7.796, 6.75, 12.214], [0.507, 5.464, 12.691], [9.444, 9.965, 13.893], [8.834, 4.607, 15.125], [0.717, 8.835, 19.524], [10.123, 2.441, 17.588], [10.318, 3.43, 16.668], [2.672, 9.897, 19.774], [5.417, 9.109, 15.488], [5.58, 10.304, 14.87], [6.51, 4.122, 17.592], [9.247, 4.39, 16.443], [5.477, 1.464, 20.012], [3.036, 8.328, 13.687], [2.176, 0.792, 16.384], [6.005, 5.833, 13.743], [7.558, 8.12, 14.396], [6.63, 2.942, 16.905]]}, "notes_on_the_results": {"known_limit": "Where our DFT code holds a lanthanide's 4f shell in the core, it uses pslibrary's PAW files with an added f projector. That projector was set by agreement with VASP, so a repeat in VASP isn't wholly independent. "}, "run_times": ["melt and quench of 2 cells with the learned potential PET-MAD, 64 runs (164 atoms): 3,337 to 7,454 s each on 4 vCPUs (AMD EPYC).", "r²SCAN relaxation in our DFT code, 128 runs (164 atoms): 127 to 736 s each on 16 vCPUs (AMD EPYC, Intel Xeon).", "HSE06 single point in our DFT code, 4 runs (164 atoms): 388 to 731 s each on 16 vCPUs (AMD EPYC, Intel Xeon)."]}